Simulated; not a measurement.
{"formula": "Cs3Sr2NpO6", "space_group": "C2/m", "property": "magnetic ground state among collinear orders", "method": {"name": "r²SCAN+U (U = 1 eV on Np)", "program": "dft", "known_error": "Our tests don't give its error for the magnetic order of a compound of Np or Pu, and it can choose the wrong order, or give one to a crystal that really has none."}, "notes": ["The moments are spins alone, and a site's is that within a sphere whose radius is about 0.4 of its atom's shortest bond.", "A label such as O1 counts that element's sites, in the structure's order.", "The values with spin–orbit coupling rest on a further run, with no atom moved and the spins started along c. All the others leave it out. A small change in an actinide's spin doesn't show that the coupling matters little.", "The moments on neptunium are the spins alone, without the orbital moment, which opposes the spin and is usually as large or larger. The real moments on neptunium, and their order, may be quite different, or they may vanish.", "With spin–orbit coupling a gap in r²SCAN+U is usually too narrow, so it needn't be nearer the real one than the gap without."], "caution": "Some of these results are doubtful; see the notes after them.", "structure": {"cell": {"a": 6.4, "b": 11.067, "c": 7.151, "beta": 107.28}, "sites": [["Cs", "2a", 0, 0, 0], ["Cs", "4g", 0, 0.3313, 0], ["Sr", "4h", 0, 0.1659, 0.5], ["Np", "2d", 0, 0.5, 0.5], ["O", "4i", 0.268, 0, 0.6762], ["O", "8j", 0.1997, 0.3562, 0.6694]], "relaxed_in": "r²SCAN+U (U = 1 eV on Np)", "starting_structure": "a calculated one from the Alexandria database"}, "values": {"magnetic_order": "ferromagnetic", "kind_of_order_is_decided_in_this_method": false, "net_moment_μB_per_formula_unit": 2.0, "magnetisation_T": 0.096, "site_moments_μB": {"Np": 1.88, "O1": -0.03, "O2": -0.05}, "with_spin_orbit": {"sizes_of_spin_moments_μB": {"Np": 1.73}, "net_spin_moment_μB_per_formula_unit": 1.88}, "without_it_on_the_same_k_points": {"sizes_of_spin_moments_μB": {"Np": 1.88}, "net_spin_moment_μB_per_formula_unit": 2.0}, "list_of_orders": [{"order": "parallel spins", "energy_meV_per_magnetic_atom": 0}, {"order": "spins opposed in none of the Np–Np pairs at 6.38 Å, none at 6.40 Å and all at 7.15 Å", "energy_meV_per_magnetic_atom": 0.1}, {"order": "spins opposed in none of the Np–Np pairs at 6.38 Å, all at 6.40 Å and none at 7.15 Å", "energy_meV_per_magnetic_atom": 0.1}, {"order": "spins opposed in all of the Np–Np pairs at 6.38 Å, half at 6.40 Å and all at 7.15 Å", "energy_meV_per_magnetic_atom": 0.1}]}, "ground_state": {"method": "r²SCAN+U", "program": "dft", "energy_above_hull_meV_per_atom": 0}, "notes_on_the_results": {"notes": ["By their coarse meshes of k-points, the list's energies can be several meV off.", "The lowest orders that were compared lie within 1 meV per magnetic atom of each other, so in this method the crystal would order only below about 10 K, if at all, unless other pairs of spins couple more strongly.", "The magnetic order is undecided, since the lowest states are too close to rank with confidence. One of them has opposed spins and no net moment, and the values are for another.", "This is the lowest state found from nine collinear starts. The list's distances and energies, per Np, are from rougher runs with fewer k-points, on the structure relaxed from parallel spins. With the full k-points, and relaxed only where that promised a gain, the best other state lies 0.1 meV per Np higher. The gap depends on the order: in r²SCAN+U and on the same k-points, another state, with opposed spins and no net moment, has a gap that is 0.06 eV wider. The list leaves out further states, from +0.1 up.", "An order of the f orbitals strains the crystal by up to 0.2% and shifts atoms by up to 0.01 Å, which is averaged out in the structure that is given.", "The electrons with a U may settle in several states, and this is the lowest that a search found in this cell. The orbitals with a U have less symmetry than the starting structure, and the atoms were free to follow."]}}